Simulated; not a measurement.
{"formula": "Bi2ScGaO6", "space_group": "P2_1/c", "property": "effective masses", "method": {"name": "r²SCAN without spin–orbit coupling or phonons, as the bare bands' conductivity masses, averaged over each edge's carriers at 300 K", "program": "The DFT code and BoltzTraP2 26.3.1", "known_error": "Without spin–orbit coupling, masses in compounds of Tl, Pb, Bi, Po or At can be far off, and in our tests on two lead chalcogenides were about four times the measured ones or more."}, "notes": ["A carrier's mass is the harmonic mean over directions.", "The distance to the next band is the least at one k-point, among the states within 0.1 eV of the edge.", "Spin–orbit coupling on its heavy atoms can change the masses markedly.", "Coordinates of k are in the reciprocal axes of the conventional cell.", "The remaining notes are on the crystal's structure and ground state.", "With spin–orbit coupling a gap in r²SCAN is usually too narrow, so it needn't be nearer the real one than the gap without."], "structure": {"cell": {"a": 5.471, "b": 5.72, "c": 9.592, "beta": 124.7}, "sites": [["Bi", "4e", 0.2405, 0.0448, 0.749], ["Sc", "2a", 0, 0, 0], ["Ga", "2d", 0.5, 0, 0.5], ["O", "4e", 0.1511, 0.1905, 0.4528], ["O", "4e", 0.2667, 0.7036, 0.4514], ["O", "4e", 0.3575, 0.0289, 0.2571]], "relaxed_in": "r²SCAN", "starting_structure": "a calculated one from the Alexandria database"}, "values": {"electron_mass_mₑ": 0.75, "electron_masses_by_direction_mₑ": {"at 8° from c": 0.48, "at 8° from the normal to the bc plane": 0.93, "along b": 1.2}, "electron_density_of_states_mass_mₑ": 0.81, "effective_density_of_conduction_states_at_300_K_per_cm3": 1.8e+19, "conduction_bottom_at": "zone-boundary point k = (0.5, 0, 0)", "distance_to_the_next_conduction_band_eV": 0.12, "hole_mass_mₑ": 1.6, "hole_masses_by_direction_mₑ": {"at 3° from the normal to the ab plane": 0.92, "along b": 2.0, "at 3° from a": 3.9}, "hole_density_of_states_mass_mₑ": 2.9, "effective_density_of_valence_states_at_300_K_per_cm3": 1.3e+20, "valence_top_at": "near k = (0, 0.37, 0)", "distance_to_the_next_valence_band_eV": 0.0}, "ground_state": {"method": "r²SCAN", "program": "dft", "energy_above_hull_meV_per_atom": 57, "magnetic_order": "none"}, "notes_on_the_results": {"notes": ["The remaining notes are on the crystal's structure and ground state.", "Without spin–orbit coupling, a wide gap in r²SCAN of an oxide of Bi is typically within about 10% of the measured edge of absorption."]}, "run_times": {"this_property": ["r²SCAN single point with band energies, 6 runs (20 atoms, 36 k-points): from 11 s (bands at 67 k-points) to 25 s (bands at 320 k-points) on 16 vCPUs (AMD EPYC), summing to 1.8 min.", "BoltzTraP2, band interpolation and Boltzmann transport (20 atoms, 6 bands, 697 irreducible k-points): 30 s on 4 vCPUs (Intel Xeon).", "Together these used 30 vCPU-minutes."]}}